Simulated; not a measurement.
{"material": "amorphous Ta₀.₉Sn₀.₁O₂.₄₅ on GaN", "family": "amorphous insulators on GaN and silicon carbide", "design": {"channel": "GaN", "host": "Ta", "guest": "Sn", "share": 0.1, "nitrogen": 0}, "what": "one periodic stack of amorphous Ta₀.₉Sn₀.₁O₂.₄₅ and GaN(0001), with two interfaces", "formula": "Ga120Sn3Ta28H18N120O85", "method": "Quenched from the melt with the learned potential PET-MAD, and partly relaxed in r²SCAN with the channel's inner planes held. The barriers use this stack's line-up, HSE06 edges for the channel, and dielectric-dependent PBE0 edges for the vibrating glass. The channel is two mirrored halves, whose backs are capped with hydrogen and face each other across a gap.", "check_against_measurements": {"summary": "Barriers for holes were compared with 18 photoemission values from three groups, mostly of simple oxides on GaN. A change of insulator within one group's values was 0.63 eV off, against 1.03 eV for predicting no change, but among the metal oxides alone it was hardly better than predicting no change. Barriers for electrons failed the same check (1.6 eV off, no better than no change), and oxynitrides, the interface's own dipole and the other properties are unchecked.", "properties": {"barrier for holes": {"bar": "missed, with an error in a change of 0.63 eV, where 0.5 was allowed and predicting no change gives 1.03", "least_change_taken_as_resolved": "0.65 eV"}}, "failed": {"barrier for electrons": "an error in a change of 1.63 eV, against a bar of 0.50 and 1.60 for predicting no change"}}, "known_limit": "Against 12 measured cases on GaN and SiC, ten of this method's conduction edges were within about 0.8 eV, as often high as low. MgO's was about 3 eV too low, and that of an oxide of Al and Ti 1.5 eV too high. So a change in the barrier for electrons between insulators was no better than predicting none.", "caveats": ["By our own rule, a cell is partly crystallised if its cations' strongest Bragg peak is over half a perfect crystal's. Glassy ones have 0.15 to 0.4 of it, and some lie between.", "The hybrid's gaps of these glasses can miss those of real films by about 2 eV either way. Silica's is 9.9 eV against a measured 8.9 (Afanas'ev and Stesmans, 2000), and MgO's barriers on GaN are 2.3 eV for holes and 0.1 for electrons, against a measured 1.2 and 2.8 (Supardan and colleagues, 2019)."], "against_photoemission": "This very pair wasn't compared. In the check's Ta₂O₅ on GaN, the insulator's conduction edge over the channel's valence edge is 0.78 eV above one group's measured value, and the barrier for holes is 0.44 eV above one group's measured value. This design may miss by another amount.", "quench_ps": 13.8, "partly_crystallised": false, "strongest_bragg_peak_of_the_cations": 0.32, "barriers_ev": {"electrons": 1.286, "holes": 1.213}, "r2scan_gap_at_one_k_point_ev": 2.2, "largest_force_left_ev_angstrom": 0.088, "structure_from_learned_potential": {"lattice_angstrom": [[9.567, 5.524, 0.0], [-9.567, 5.524, 0.0], [0.0, 0.0, 46.556]], "sites_fractional": [["Ga", 0.0029, 0.5009, 0.6015], ["Ga", 0.1686, 0.835, 0.6022], ["Ga", 0.9988, 0.9996, 0.6041], ["Ga", 0.1646, 0.3355, 0.6038], ["Ga", 0.3346, 0.6695, 0.6028], ["Ga", 0.3336, 0.1667, 0.6], ["Ga", 0.4967, 0.4993, 0.601], ["Ga", 0.6656, 0.8341, 0.6034], ["Ga", 0.5006, 0.9996, 0.6034], ["Ga", 0.669, 0.3333, 0.5969], ["Ga", 0.8338, 0.6638, 0.6048], ["Ga", 0.8336, 0.1679, 0.6], ["N", 0.1683, 0.6684, 0.5884], ["N", 0.3352, 0.0002, 0.5883], ["N", 0.165, 0.1674, 0.5898], ["N", 0.3307, 0.5014, 0.589], ["N", 0.5007, 0.8343, 0.5887], ["N", 0.499, 0.3339, 0.5866], ["N", 0.6681, 0.6674, 0.5903], ["N", 0.8329, 0.9985, 0.5893], ["N", 0.664, 0.1622, 0.5876], ["N", 0.838, 0.5034, 0.5881], ["N", 0.9988, 0.8326, 0.5901], ["N", 0.0003, 0.3347, 0.5875], ["Ga", 0.1673, 0.6671, 0.5468], ["Ga", 0.3339, 0.9995, 0.5467], ["Ga", 0.1657, 0.1668, 0.5473], ["Ga", 0.3323, 0.5001, 0.5471], ["Ga", 0.5, 0.8335, 0.5471], ["Ga", 0.4991, 0.3335, 0.5456], ["Ga", 0.6675, 0.6671, 0.5476], ["Ga", 0.8333, 0.9991, 0.5471], ["Ga", 0.6657, 0.1646, 0.546], ["Ga", 0.8354, 0.5021, 0.5464], ["Ga", 0.9998, 0.8332, 0.5477], ["Ga", 0.0006, 0.3341, 0.5464], ["N", 0.0, 0.5, 0.5331], ["N", 0.1667, 0.8333, 0.5331], ["N", 0.0, 0.0, 0.5331], ["N", 0.1667, 0.3333, 0.5331], ["N", 0.3333, 0.6667, 0.5331], ["N", 0.3333, 0.1667, 0.5331], ["N", 0.5, 0.5, 0.5331], ["N", 0.6667, 0.8333, 0.5331], ["N", 0.5, 0.0, 0.5331], ["N", 0.6667, 0.3333, 0.5331], ["N", 0.8333, 0.6667, 0.5331], ["N", 0.8333, 0.1667, 0.5331], ["Ga", 0.0, 0.5, 0.4911], ["Ga", 0.1667, 0.8333, 0.4911], ["Ga", 0.0, 0.0, 0.4911], ["Ga", 0.1667, 0.3333, 0.4911], ["Ga", 0.3333, 0.6667, 0.4911], ["Ga", 0.3333, 0.1667, 0.4911], ["Ga", 0.5, 0.5, 0.4911], ["Ga", 0.6667, 0.8333, 0.4911], ["Ga", 0.5, 0.0, 0.4911], ["Ga", 0.6667, 0.3333, 0.4911], ["Ga", 0.8333, 0.6667, 0.4911], ["Ga", 0.8333, 0.1667, 0.4911], ["N", 0.1667, 0.6667, 0.4773], ["N", 0.3333, 1.0, 0.4773], ["N", 0.1667, 0.1667, 0.4773], ["N", 0.3333, 0.5, 0.4773], ["N", 0.5, 0.8333, 0.4773], ["N", 0.5, 0.3333, 0.4773], ["N", 0.6667, 0.6667, 0.4773], ["N", 0.8333, 1.0, 0.4773], ["N", 0.6667, 0.1667, 0.4773], ["N", 0.8333, 0.5, 0.4773], ["N", 0.0, 0.8333, 0.4773], ["N", 1.0, 0.3333, 0.4773], ["Ga", 0.1667, 0.6667, 0.4353], ["Ga", 0.3333, 1.0, 0.4353], ["Ga", 0.1667, 0.1667, 0.4353], ["Ga", 0.3333, 0.5, 0.4353], ["Ga", 0.5, 0.8333, 0.4353], ["Ga", 0.5, 0.3333, 0.4353], ["Ga", 0.6667, 0.6667, 0.4353], ["Ga", 0.8333, 1.0, 0.4353], ["Ga", 0.6667, 0.1667, 0.4353], ["Ga", 0.8333, 0.5, 0.4353], ["Ga", 0.0, 0.8333, 0.4353], ["Ga", 1.0, 0.3333, 0.4353], ["N", 0.0, 0.5, 0.4216], ["N", 0.1667, 0.8333, 0.4216], ["N", 0.0, 0.0, 0.4216], ["N", 0.1667, 0.3333, 0.4216], ["N", 0.3333, 0.6667, 0.4216], ["N", 0.3333, 0.1667, 0.4216], ["N", 0.5, 0.5, 0.4216], ["N", 0.6667, 0.8333, 0.4216], ["N", 0.5, 0.0, 0.4216], ["N", 0.6667, 0.3333, 0.4216], ["N", 0.8333, 0.6667, 0.4216], ["N", 0.8333, 0.1667, 0.4216], ["Ga", 0.0, 0.5, 0.3795], ["Ga", 0.1667, 0.8333, 0.3795], ["Ga", 0.0, 0.0, 0.3795], ["Ga", 0.1667, 0.3333, 0.3795], ["Ga", 0.3333, 0.6667, 0.3795], ["Ga", 0.3333, 0.1667, 0.3795], ["Ga", 0.5, 0.5, 0.3795], ["Ga", 0.6667, 0.8333, 0.3795], ["Ga", 0.5, 0.0, 0.3795], ["Ga", 0.6667, 0.3333, 0.3795], ["Ga", 0.8333, 0.6667, 0.3795], ["Ga", 0.8333, 0.1667, 0.3795], ["N", 0.1667, 0.6667, 0.3658], ["N", 0.3333, 1.0, 0.3658], ["N", 0.1667, 0.1667, 0.3658], ["N", 0.3333, 0.5, 0.3658], ["N", 0.5, 0.8333, 0.3658], ["N", 0.5, 0.3333, 0.3658], ["N", 0.6667, 0.6667, 0.3658], ["N", 0.8333, 1.0, 0.3658], ["N", 0.6667, 0.1667, 0.3658], ["N", 0.8333, 0.5, 0.3658], ["N", 0.0, 0.8333, 0.3658], ["N", 1.0, 0.3333, 0.3658], ["H", 0.3333, 1.0, 0.3439], ["H", 0.1667, 0.1667, 0.3439], ["H", 0.3333, 0.5, 0.3439], ["H", 0.5, 0.8333, 0.3439], ["H", 0.6667, 0.6667, 0.3439], ["H", 0.6667, 0.1667, 0.3439], ["H", 0.8333, 0.5, 0.3439], ["H", 0.0, 0.8333, 0.3439], ["H", 1.0, 0.3333, 0.3439], ["Ga", 0.0009, 0.4961, 0.9979], ["Ga", 0.1659, 0.8348, 0.9994], ["Ga", 0.998, 0.9964, 0.0032], ["Ga", 0.1648, 0.3276, 0.0013], ["Ga", 0.3324, 0.6583, 0.998], ["Ga", 0.3422, 0.1726, 0.9988], ["Ga", 0.5062, 0.5014, 0.0005], ["Ga", 0.6677, 0.8312, 0.0023], ["Ga", 0.4966, 0.9914, 0.9999], ["Ga", 0.6689, 0.3335, 0.001], ["Ga", 0.835, 0.6686, 0.9988], ["Ga", 0.8343, 0.1667, 0.0017], ["N", 0.1675, 0.6659, 0.0116], ["N", 0.3344, 0.0011, 0.0127], ["N", 0.1704, 0.1634, 0.0137], ["N", 0.3347, 0.4945, 0.0135], ["N", 0.4955, 0.8254, 0.014], ["N", 0.5058, 0.3357, 0.015], ["N", 0.6706, 0.6659, 0.015], ["N", 0.8325, 0.0008, 0.0153], ["N", 0.6632, 0.1624, 0.0132], ["N", 0.8374, 0.5016, 0.0127], ["N", 0.9997, 0.8307, 0.0149], ["N", 0.0012, 0.3334, 0.0149], ["Ga", 0.1669, 0.6664, 0.0545], ["Ga", 0.3333, 0.0005, 0.055], ["Ga", 0.1681, 0.1667, 0.0557], ["Ga", 0.3341, 0.4998, 0.0554], ["Ga", 0.4987, 0.8317, 0.0556], ["Ga", 0.5007, 0.3339, 0.0561], ["Ga", 0.6676, 0.6661, 0.0561], ["Ga", 0.833, 0.0002, 0.0566], ["Ga", 0.6658, 0.1659, 0.0556], ["Ga", 0.8346, 0.5011, 0.055], ["Ga", 0.9996, 0.8321, 0.0561], ["Ga", 0.0004, 0.334, 0.0561], ["N", 0.0, 0.5, 0.0695], ["N", 0.1667, 0.8333, 0.0695], ["N", 0.0, 0.0, 0.0695], ["N", 0.1667, 0.3333, 0.0695], ["N", 0.3333, 0.6667, 0.0695], ["N", 0.3333, 0.1667, 0.0695], ["N", 0.5, 0.5, 0.0695], ["N", 0.6667, 0.8333, 0.0695], ["N", 0.5, 0.0, 0.0695], ["N", 0.6667, 0.3333, 0.0695], ["N", 0.8333, 0.6667, 0.0695], ["N", 0.8333, 0.1667, 0.0695], ["Ga", 0.0, 0.5, 0.1116], ["Ga", 0.1667, 0.8333, 0.1116], ["Ga", 0.0, 0.0, 0.1116], ["Ga", 0.1667, 0.3333, 0.1116], ["Ga", 0.3333, 0.6667, 0.1116], ["Ga", 0.3333, 0.1667, 0.1116], ["Ga", 0.5, 0.5, 0.1116], ["Ga", 0.6667, 0.8333, 0.1116], ["Ga", 0.5, 0.0, 0.1116], ["Ga", 0.6667, 0.3333, 0.1116], ["Ga", 0.8333, 0.6667, 0.1116], ["Ga", 0.8333, 0.1667, 0.1116], ["N", 0.1667, 0.6667, 0.1253], ["N", 0.3333, 1.0, 0.1253], ["N", 0.1667, 0.1667, 0.1253], ["N", 0.3333, 0.5, 0.1253], ["N", 0.5, 0.8333, 0.1253], ["N", 0.5, 0.3333, 0.1253], ["N", 0.6667, 0.6667, 0.1253], ["N", 0.8333, 1.0, 0.1253], ["N", 0.6667, 0.1667, 0.1253], ["N", 0.8333, 0.5, 0.1253], ["N", 0.0, 0.8333, 0.1253], ["N", 1.0, 0.3333, 0.1253], ["Ga", 0.1667, 0.6667, 0.1674], ["Ga", 0.3333, 1.0, 0.1674], ["Ga", 0.1667, 0.1667, 0.1674], ["Ga", 0.3333, 0.5, 0.1674], ["Ga", 0.5, 0.8333, 0.1674], ["Ga", 0.5, 0.3333, 0.1674], ["Ga", 0.6667, 0.6667, 0.1674], ["Ga", 0.8333, 1.0, 0.1674], ["Ga", 0.6667, 0.1667, 0.1674], ["Ga", 0.8333, 0.5, 0.1674], ["Ga", 0.0, 0.8333, 0.1674], ["Ga", 1.0, 0.3333, 0.1674], ["N", 0.0, 0.5, 0.1811], ["N", 0.1667, 0.8333, 0.1811], ["N", 0.0, 0.0, 0.1811], ["N", 0.1667, 0.3333, 0.1811], ["N", 0.3333, 0.6667, 0.1811], ["N", 0.3333, 0.1667, 0.1811], ["N", 0.5, 0.5, 0.1811], ["N", 0.6667, 0.8333, 0.1811], ["N", 0.5, 0.0, 0.1811], ["N", 0.6667, 0.3333, 0.1811], ["N", 0.8333, 0.6667, 0.1811], ["N", 0.8333, 0.1667, 0.1811], ["Ga", 0.0, 0.5, 0.2231], ["Ga", 0.1667, 0.8333, 0.2231], ["Ga", 0.0, 0.0, 0.2231], ["Ga", 0.1667, 0.3333, 0.2231], ["Ga", 0.3333, 0.6667, 0.2231], ["Ga", 0.3333, 0.1667, 0.2231], ["Ga", 0.5, 0.5, 0.2231], ["Ga", 0.6667, 0.8333, 0.2231], ["Ga", 0.5, 0.0, 0.2231], ["Ga", 0.6667, 0.3333, 0.2231], ["Ga", 0.8333, 0.6667, 0.2231], ["Ga", 0.8333, 0.1667, 0.2231], ["N", 0.1667, 0.6667, 0.2369], ["N", 0.3333, 1.0, 0.2369], ["N", 0.1667, 0.1667, 0.2369], ["N", 0.3333, 0.5, 0.2369], ["N", 0.5, 0.8333, 0.2369], ["N", 0.5, 0.3333, 0.2369], ["N", 0.6667, 0.6667, 0.2369], ["N", 0.8333, 1.0, 0.2369], ["N", 0.6667, 0.1667, 0.2369], ["N", 0.8333, 0.5, 0.2369], ["N", 0.0, 0.8333, 0.2369], ["N", 1.0, 0.3333, 0.2369], ["H", 0.3333, 1.0, 0.2588], ["H", 0.1667, 0.1667, 0.2588], ["H", 0.3333, 0.5, 0.2588], ["H", 0.5, 0.8333, 0.2588], ["H", 0.6667, 0.6667, 0.2588], ["H", 0.6667, 0.1667, 0.2588], ["H", 0.8333, 0.5, 0.2588], ["H", 0.0, 0.8333, 0.2588], ["H", 1.0, 0.3333, 0.2588], ["O", 0.4886, 0.6201, 0.8547], ["O", 0.6592, 0.3201, 0.9089], ["O", 0.8409, 0.3442, 0.6856], ["Ta", 0.342, 0.4759, 0.834], ["Sn", 0.6795, 0.309, 0.8672], ["Ta", 0.1765, 0.4579, 0.9341], ["O", 0.0575, 0.2738, 0.7676], ["O", 0.5608, 0.3405, 0.7371], ["Ta", 0.2336, 0.1936, 0.8882], ["O", 0.0342, 0.6932, 0.6854], ["O", 0.0189, 0.0345, 0.7269], ["O", 0.9838, 0.3076, 0.9178], ["Ta", 0.693, 0.3397, 0.7108], ["Ta", 0.3361, 0.9365, 0.8602], ["O", 0.187, 0.5035, 0.8335], ["O", 0.2896, 0.6407, 0.747], ["O", 0.8374, 0.1966, 0.6387], ["Ta", 0.8762, 0.1148, 0.8686], ["O", 0.7153, 0.7374, 0.8211], ["O", 0.1327, 0.2987, 0.9619], ["O", 0.8454, 0.0421, 0.9054], ["O", 0.1774, 0.7542, 0.8557], ["O", 0.4678, 0.9404, 0.9613], ["O", 0.4378, 0.6641, 0.8043], ["Ta", 0.0506, 0.624, 0.8889], ["O", 0.3793, 0.4103, 0.8003], ["O", 0.3994, 0.9461, 0.9009], ["Ta", 0.8205, 0.3192, 0.9342], ["Ta", 0.8457, 0.6415, 0.6844], ["Ta", 0.3336, 0.5507, 0.7189], ["O", 0.1922, 0.8385, 0.6413], ["O", 0.2883, 0.2127, 0.7568], ["O", 0.1752, 0.5351, 0.6914], ["O", 0.4077, 0.2555, 0.9063], ["O", 0.9676, 0.9825, 0.9639], ["O", 0.8381, 0.1753, 0.9621], ["Ta", 0.6572, 0.7018, 0.9329], ["Ta", 0.0038, 0.0013, 0.6834], ["Ta", 0.1705, 0.6639, 0.666], ["O", 0.4932, 0.9862, 0.644], ["O", 0.1826, 0.0267, 0.6855], ["O", 0.9012, 0.4886, 0.9101], ["Ta", 0.5306, 0.9389, 0.9249], ["O", 0.986, 0.9893, 0.6435], ["Sn", 0.9743, 0.1334, 0.9388], ["O", 0.5515, 0.8101, 0.7501], ["O", 0.6609, 0.5145, 0.7827], ["O", 0.9606, 0.5217, 0.8547], ["O", 0.0655, 0.1758, 0.87], ["O", 0.6637, 0.3403, 0.6359], ["O", 0.6374, 0.8385, 0.6427], ["O", 0.1335, 0.8526, 0.9611], ["O", 0.0338, 0.5156, 0.6415], ["O", 0.2503, 0.0468, 0.8698], ["O", 0.4395, 0.5012, 0.7428], ["O", 0.8153, 0.2455, 0.8685], ["O", 0.1273, 0.3341, 0.642], ["Ta", 0.8923, 0.2281, 0.7916], ["O", 0.6763, 0.1187, 0.9217], ["O", 0.1854, 0.5923, 0.9049], ["O", 0.6834, 0.4607, 0.8446], ["O", 0.3386, 0.6931, 0.6427], ["O", 0.4017, 0.2313, 0.9618], ["O", 0.9467, 0.663, 0.8101], ["O", 0.7151, 0.2095, 0.8006], ["Ta", 0.575, 0.8041, 0.8365], ["O", 0.25, 0.3733, 0.9115], ["O", 0.4638, 0.6739, 0.6919], ["Ta", 0.5251, 0.3398, 0.6562], ["O", 0.8444, 0.6993, 0.9589], ["O", 0.7422, 0.9401, 0.8535], ["O", 0.4801, 0.2283, 0.7913], ["O", 0.5593, 0.9189, 0.8058], ["Ta", 0.514, 0.8407, 0.6692], ["O", 0.5472, 0.5176, 0.9615], ["O", 0.4582, 0.8505, 0.8566], ["O", 0.9739, 0.4296, 0.7964], ["O", 0.991, 0.4586, 0.9587], ["O", 0.3596, 0.1658, 0.6397], ["Ta", 0.5161, 0.095, 0.8043], ["O", 0.8264, 0.8054, 0.9143], ["O", 0.6624, 0.8156, 0.9639], ["O", 0.2152, 0.3476, 0.7126], ["O", 0.0535, 0.7821, 0.9045], ["O", 0.8257, 0.5287, 0.7192], ["O", 0.2223, 0.7156, 0.7948], ["O", 0.5326, 0.1372, 0.8476], ["O", 0.9663, 0.1557, 0.6857], ["Ta", 0.5354, 0.3618, 0.9355], ["O", 0.4677, 0.4563, 0.6394], ["O", 0.7957, 0.0702, 0.7634], ["O", 0.4761, 0.9856, 0.7643], ["O", 0.9258, 0.1607, 0.8234], ["O", 0.8322, 0.6444, 0.6442], ["Ta", 0.0753, 0.5874, 0.8194], ["O", 0.6905, 0.3463, 0.9602], ["Ta", 0.1367, 0.21, 0.741], ["Ta", 0.6363, 0.0042, 0.7409], ["Ta", 0.9704, 0.3044, 0.6647], ["O", 0.6457, 0.4723, 0.6842], ["O", 0.859, 0.8135, 0.6925], ["Ta", 0.4041, 0.7724, 0.7784], ["O", 0.5052, 0.198, 0.6858], ["O", 0.3341, 0.8386, 0.6863], ["O", 0.5547, 0.7834, 0.9143], ["O", 0.102, 0.0623, 0.9185], ["O", 0.3381, 0.9605, 0.8193], ["O", 0.5979, 0.5295, 0.9121], ["O", 0.3193, 0.3284, 0.8565], ["Sn", 0.3374, 0.0075, 0.6666], ["Ta", 0.7568, 0.5988, 0.8158], ["O", 0.6933, 0.198, 0.7328], ["Ta", 0.9997, 0.8543, 0.9369], ["Ta", 0.4743, 0.3771, 0.7678], ["O", 0.6255, 0.9624, 0.6999], ["O", 0.3012, 0.5946, 0.9598]]}, "structure_after_r2scan": {"lattice_angstrom": [[9.567, 5.524, 0.0], [-9.567, 5.524, 0.0], [0.0, 0.0, 46.556]], "sites_fractional": [["Ga", 0.0034, 0.5021, 0.6024], ["Ga", 0.169, 0.8368, 0.6024], ["Ga", 0.9995, 0.002, 0.6049], ["Ga", 0.1651, 0.337, 0.6042], ["Ga", 0.3356, 0.6716, 0.6029], ["Ga", 0.3342, 0.1682, 0.6], ["Ga", 0.4973, 0.5011, 0.6009], ["Ga", 0.6666, 0.8358, 0.603], ["Ga", 0.501, 0.001, 0.6029], ["Ga", 0.6698, 0.3353, 0.5971], ["Ga", 0.8341, 0.6656, 0.6051], ["Ga", 0.834, 0.1682, 0.6008], ["N", 0.168, 0.6693, 0.5889], ["N", 0.3355, 0.0017, 0.5882], ["N", 0.1655, 0.1691, 0.59], ["N", 0.3308, 0.5028, 0.5891], ["N", 0.5012, 0.8357, 0.5885], ["N", 0.4999, 0.3354, 0.5866], ["N", 0.6688, 0.6687, 0.5902], ["N", 0.8343, 0.0005, 0.5893], ["N", 0.666, 0.1646, 0.5879], ["N", 0.8394, 0.5054, 0.5884], ["N", 0.9993, 0.8349, 0.5905], ["N", 0.9998, 0.3357, 0.5881], ["Ga", 0.167, 0.667, 0.5471], ["Ga", 0.3339, 0.9998, 0.5466], ["Ga", 0.1655, 0.167, 0.5475], ["Ga", 0.3321, 0.5002, 0.5471], ["Ga", 0.5, 0.8335, 0.5469], ["Ga", 0.4993, 0.3336, 0.5456], ["Ga", 0.6678, 0.6674, 0.5475], ["Ga", 0.8337, 0.9997, 0.5472], ["Ga", 0.6661, 0.165, 0.5462], ["Ga", 0.8359, 0.5025, 0.5466], ["Ga", 0.9996, 0.8336, 0.5479], ["Ga", 0.0005, 0.3342, 0.5467], ["N", 0.0, 0.5, 0.5331], ["N", 0.1667, 0.8333, 0.5331], ["N", 0.0, 0.0, 0.5331], ["N", 0.1667, 0.3333, 0.5331], ["N", 0.3333, 0.6667, 0.5331], ["N", 0.3333, 0.1667, 0.5331], ["N", 0.5, 0.5, 0.5331], ["N", 0.6667, 0.8333, 0.5331], ["N", 0.5, 0.0, 0.5331], ["N", 0.6667, 0.3333, 0.5331], ["N", 0.8333, 0.6667, 0.5331], ["N", 0.8333, 0.1667, 0.5331], ["Ga", 0.0, 0.5, 0.4911], ["Ga", 0.1667, 0.8333, 0.4911], ["Ga", 0.0, 0.0, 0.4911], ["Ga", 0.1667, 0.3333, 0.4911], ["Ga", 0.3333, 0.6667, 0.4911], ["Ga", 0.3333, 0.1667, 0.4911], ["Ga", 0.5, 0.5, 0.4911], ["Ga", 0.6667, 0.8333, 0.4911], ["Ga", 0.5, 0.0, 0.4911], ["Ga", 0.6667, 0.3333, 0.4911], ["Ga", 0.8333, 0.6667, 0.4911], ["Ga", 0.8333, 0.1667, 0.4911], ["N", 0.1667, 0.6667, 0.4773], ["N", 0.3333, 1.0, 0.4773], ["N", 0.1667, 0.1667, 0.4773], ["N", 0.3333, 0.5, 0.4773], ["N", 0.5, 0.8333, 0.4773], ["N", 0.5, 0.3333, 0.4773], ["N", 0.6667, 0.6667, 0.4773], ["N", 0.8333, 1.0, 0.4773], ["N", 0.6667, 0.1667, 0.4773], ["N", 0.8333, 0.5, 0.4773], ["N", 0.0, 0.8333, 0.4773], ["N", 1.0, 0.3333, 0.4773], ["Ga", 0.1667, 0.6667, 0.4353], ["Ga", 0.3333, 1.0, 0.4353], ["Ga", 0.1667, 0.1667, 0.4353], ["Ga", 0.3333, 0.5, 0.4353], ["Ga", 0.5, 0.8333, 0.4353], ["Ga", 0.5, 0.3333, 0.4353], ["Ga", 0.6667, 0.6667, 0.4353], ["Ga", 0.8333, 1.0, 0.4353], ["Ga", 0.6667, 0.1667, 0.4353], ["Ga", 0.8333, 0.5, 0.4353], ["Ga", 0.0, 0.8333, 0.4353], ["Ga", 1.0, 0.3333, 0.4353], ["N", 0.0, 0.5, 0.4216], ["N", 0.1667, 0.8333, 0.4216], ["N", 0.0, 0.0, 0.4216], ["N", 0.1667, 0.3333, 0.4216], ["N", 0.3333, 0.6667, 0.4216], ["N", 0.3333, 0.1667, 0.4216], ["N", 0.5, 0.5, 0.4216], ["N", 0.6667, 0.8333, 0.4216], ["N", 0.5, 0.0, 0.4216], ["N", 0.6667, 0.3333, 0.4216], ["N", 0.8333, 0.6667, 0.4216], ["N", 0.8333, 0.1667, 0.4216], ["Ga", 0.0, 0.5, 0.3795], ["Ga", 0.1667, 0.8333, 0.3795], ["Ga", 0.0, 0.0, 0.3795], ["Ga", 0.1667, 0.3333, 0.3795], ["Ga", 0.3333, 0.6667, 0.3795], ["Ga", 0.3333, 0.1667, 0.3795], ["Ga", 0.5, 0.5, 0.3795], ["Ga", 0.6667, 0.8333, 0.3795], ["Ga", 0.5, 0.0, 0.3795], ["Ga", 0.6667, 0.3333, 0.3795], ["Ga", 0.8333, 0.6667, 0.3795], ["Ga", 0.8333, 0.1667, 0.3795], ["N", 0.1667, 0.6667, 0.3658], ["N", 0.3333, 1.0, 0.3658], ["N", 0.1667, 0.1667, 0.3658], ["N", 0.3333, 0.5, 0.3658], ["N", 0.5, 0.8333, 0.3658], ["N", 0.5, 0.3333, 0.3658], ["N", 0.6667, 0.6667, 0.3658], ["N", 0.8333, 1.0, 0.3658], ["N", 0.6667, 0.1667, 0.3658], ["N", 0.8333, 0.5, 0.3658], ["N", 0.0, 0.8333, 0.3658], ["N", 1.0, 0.3333, 0.3658], ["H", 0.3333, 1.0, 0.3439], ["H", 0.1667, 0.1667, 0.3439], ["H", 0.3333, 0.5, 0.3439], ["H", 0.5, 0.8333, 0.3439], ["H", 0.6667, 0.6667, 0.3439], ["H", 0.6667, 0.1667, 0.3439], ["H", 0.8333, 0.5, 0.3439], ["H", 0.0, 0.8333, 0.3439], ["H", 1.0, 0.3333, 0.3439], ["Ga", 0.9981, 0.495, 0.9983], ["Ga", 0.1658, 0.8383, 0.999], ["Ga", 0.9951, 0.9963, 0.0028], ["Ga", 0.1616, 0.3262, 0.0008], ["Ga", 0.3294, 0.6572, 0.9979], ["Ga", 0.3393, 0.1725, 0.9988], ["Ga", 0.5055, 0.5019, 0.0002], ["Ga", 0.6653, 0.8298, 0.0021], ["Ga", 0.4951, 0.9917, 0.0001], ["Ga", 0.6661, 0.3331, 0.0009], ["Ga", 0.8363, 0.6669, 0.0006], ["Ga", 0.8318, 0.1664, 0.0013], ["N", 0.1655, 0.6671, 0.0112], ["N", 0.3342, 0.0027, 0.0129], ["N", 0.1677, 0.1627, 0.0134], ["N", 0.3328, 0.4936, 0.0132], ["N", 0.4934, 0.8248, 0.0138], ["N", 0.5038, 0.336, 0.0148], ["N", 0.6706, 0.6658, 0.015], ["N", 0.8295, 0.9998, 0.0151], ["N", 0.6614, 0.1625, 0.0132], ["N", 0.8349, 0.4985, 0.0134], ["N", 0.0001, 0.8329, 0.0153], ["N", 0.9991, 0.3323, 0.0149], ["Ga", 0.1665, 0.6668, 0.0544], ["Ga", 0.3333, 0.0007, 0.0551], ["Ga", 0.1677, 0.1666, 0.0556], ["Ga", 0.3336, 0.4995, 0.0553], ["Ga", 0.4984, 0.8317, 0.0556], ["Ga", 0.5005, 0.334, 0.056], ["Ga", 0.6674, 0.6662, 0.0561], ["Ga", 0.8326, 0.0001, 0.0565], ["Ga", 0.6656, 0.166, 0.0555], ["Ga", 0.834, 0.5001, 0.0554], ["Ga", 0.0001, 0.8329, 0.0563], ["Ga", 0.0001, 0.3337, 0.0561], ["N", 0.0, 0.5, 0.0695], ["N", 0.1667, 0.8333, 0.0695], ["N", 0.0, 0.0, 0.0695], ["N", 0.1667, 0.3333, 0.0695], ["N", 0.3333, 0.6667, 0.0695], ["N", 0.3333, 0.1667, 0.0695], ["N", 0.5, 0.5, 0.0695], ["N", 0.6667, 0.8333, 0.0695], ["N", 0.5, 0.0, 0.0695], ["N", 0.6667, 0.3333, 0.0695], ["N", 0.8333, 0.6667, 0.0695], ["N", 0.8333, 0.1667, 0.0695], ["Ga", 0.0, 0.5, 0.1116], ["Ga", 0.1667, 0.8333, 0.1116], ["Ga", 0.0, 0.0, 0.1116], ["Ga", 0.1667, 0.3333, 0.1116], ["Ga", 0.3333, 0.6667, 0.1116], ["Ga", 0.3333, 0.1667, 0.1116], ["Ga", 0.5, 0.5, 0.1116], ["Ga", 0.6667, 0.8333, 0.1116], ["Ga", 0.5, 0.0, 0.1116], ["Ga", 0.6667, 0.3333, 0.1116], ["Ga", 0.8333, 0.6667, 0.1116], ["Ga", 0.8333, 0.1667, 0.1116], ["N", 0.1667, 0.6667, 0.1253], ["N", 0.3333, 1.0, 0.1253], ["N", 0.1667, 0.1667, 0.1253], ["N", 0.3333, 0.5, 0.1253], ["N", 0.5, 0.8333, 0.1253], ["N", 0.5, 0.3333, 0.1253], ["N", 0.6667, 0.6667, 0.1253], ["N", 0.8333, 1.0, 0.1253], ["N", 0.6667, 0.1667, 0.1253], ["N", 0.8333, 0.5, 0.1253], ["N", 0.0, 0.8333, 0.1253], ["N", 1.0, 0.3333, 0.1253], ["Ga", 0.1667, 0.6667, 0.1674], ["Ga", 0.3333, 1.0, 0.1674], ["Ga", 0.1667, 0.1667, 0.1674], ["Ga", 0.3333, 0.5, 0.1674], ["Ga", 0.5, 0.8333, 0.1674], ["Ga", 0.5, 0.3333, 0.1674], ["Ga", 0.6667, 0.6667, 0.1674], ["Ga", 0.8333, 1.0, 0.1674], ["Ga", 0.6667, 0.1667, 0.1674], ["Ga", 0.8333, 0.5, 0.1674], ["Ga", 0.0, 0.8333, 0.1674], ["Ga", 1.0, 0.3333, 0.1674], ["N", 0.0, 0.5, 0.1811], ["N", 0.1667, 0.8333, 0.1811], ["N", 0.0, 0.0, 0.1811], ["N", 0.1667, 0.3333, 0.1811], ["N", 0.3333, 0.6667, 0.1811], ["N", 0.3333, 0.1667, 0.1811], ["N", 0.5, 0.5, 0.1811], ["N", 0.6667, 0.8333, 0.1811], ["N", 0.5, 0.0, 0.1811], ["N", 0.6667, 0.3333, 0.1811], ["N", 0.8333, 0.6667, 0.1811], ["N", 0.8333, 0.1667, 0.1811], ["Ga", 0.0, 0.5, 0.2231], ["Ga", 0.1667, 0.8333, 0.2231], ["Ga", 0.0, 0.0, 0.2231], ["Ga", 0.1667, 0.3333, 0.2231], ["Ga", 0.3333, 0.6667, 0.2231], ["Ga", 0.3333, 0.1667, 0.2231], ["Ga", 0.5, 0.5, 0.2231], ["Ga", 0.6667, 0.8333, 0.2231], ["Ga", 0.5, 0.0, 0.2231], ["Ga", 0.6667, 0.3333, 0.2231], ["Ga", 0.8333, 0.6667, 0.2231], ["Ga", 0.8333, 0.1667, 0.2231], ["N", 0.1667, 0.6667, 0.2369], ["N", 0.3333, 1.0, 0.2369], ["N", 0.1667, 0.1667, 0.2369], ["N", 0.3333, 0.5, 0.2369], ["N", 0.5, 0.8333, 0.2369], ["N", 0.5, 0.3333, 0.2369], ["N", 0.6667, 0.6667, 0.2369], ["N", 0.8333, 1.0, 0.2369], ["N", 0.6667, 0.1667, 0.2369], ["N", 0.8333, 0.5, 0.2369], ["N", 0.0, 0.8333, 0.2369], ["N", 1.0, 0.3333, 0.2369], ["H", 0.3333, 1.0, 0.2588], ["H", 0.1667, 0.1667, 0.2588], ["H", 0.3333, 0.5, 0.2588], ["H", 0.5, 0.8333, 0.2588], ["H", 0.6667, 0.6667, 0.2588], ["H", 0.6667, 0.1667, 0.2588], ["H", 0.8333, 0.5, 0.2588], ["H", 0.0, 0.8333, 0.2588], ["H", 1.0, 0.3333, 0.2588], ["O", 0.467, 0.6251, 0.8554], ["O", 0.6511, 0.3272, 0.9077], ["O", 0.8396, 0.3396, 0.6869], ["Ta", 0.3297, 0.4775, 0.8341], ["Sn", 0.6626, 0.3023, 0.8659], ["Ta", 0.1622, 0.4505, 0.9347], ["O", 0.0101, 0.2726, 0.7587], ["O", 0.5453, 0.3347, 0.7359], ["Ta", 0.2178, 0.1906, 0.8882], ["O", 0.0326, 0.6948, 0.6857], ["O", 0.0305, 0.0396, 0.727], ["O", 0.969, 0.3009, 0.9176], ["Ta", 0.6859, 0.3382, 0.7117], ["Ta", 0.3191, 0.9351, 0.86], ["O", 0.168, 0.4961, 0.8323], ["O", 0.2558, 0.6108, 0.7513], ["O", 0.8387, 0.1873, 0.6402], ["Ta", 0.861, 0.108, 0.8667], ["O", 0.6852, 0.7246, 0.819], ["O", 0.1157, 0.2894, 0.962], ["O", 0.8261, 0.0346, 0.9035], ["O", 0.1655, 0.7488, 0.8565], ["O", 0.4625, 0.943, 0.9613], ["O", 0.411, 0.6617, 0.8043], ["Ta", 0.0414, 0.6234, 0.8895], ["O", 0.3996, 0.424, 0.8031], ["O", 0.3797, 0.9496, 0.901], ["Ta", 0.8105, 0.3204, 0.9339], ["Ta", 0.8455, 0.644, 0.6849], ["Ta", 0.3535, 0.5783, 0.7219], ["O", 0.194, 0.844, 0.6416], ["O", 0.2616, 0.2496, 0.7583], ["O", 0.1929, 0.5659, 0.6941], ["O", 0.3921, 0.2453, 0.906], ["O", 0.9507, 0.9745, 0.9638], ["O", 0.8229, 0.1659, 0.9617], ["Ta", 0.6227, 0.6946, 0.9308], ["Ta", 0.0108, 0.005, 0.6845], ["Ta", 0.1736, 0.6707, 0.6664], ["O", 0.4958, 0.9922, 0.6432], ["O", 0.1862, 0.0251, 0.6855], ["O", 0.8939, 0.4915, 0.9121], ["Ta", 0.515, 0.9457, 0.924], ["O", 0.989, 0.0007, 0.6445], ["Sn", 0.9553, 0.1236, 0.9376], ["O", 0.5008, 0.7917, 0.7443], ["O", 0.6554, 0.4995, 0.7816], ["O", 0.9452, 0.5135, 0.8561], ["O", 0.0487, 0.167, 0.8684], ["O", 0.6658, 0.3445, 0.6361], ["O", 0.6433, 0.8443, 0.6421], ["O", 0.1456, 0.8769, 0.9612], ["O", 0.0322, 0.5128, 0.6431], ["O", 0.2316, 0.043, 0.8691], ["O", 0.4575, 0.5222, 0.7443], ["O", 0.7964, 0.2365, 0.8667], ["O", 0.1282, 0.3381, 0.6423], ["Ta", 0.8653, 0.2198, 0.7889], ["O", 0.6648, 0.1235, 0.9207], ["O", 0.1724, 0.5884, 0.9062], ["O", 0.6648, 0.4561, 0.8447], ["O", 0.3401, 0.6978, 0.6425], ["O", 0.3934, 0.2343, 0.9617], ["O", 0.926, 0.6564, 0.8124], ["O", 0.6918, 0.2007, 0.8006], ["Ta", 0.557, 0.8032, 0.8347], ["O", 0.234, 0.3651, 0.9118], ["O", 0.4742, 0.6849, 0.6908], ["Ta", 0.5266, 0.3447, 0.656], ["O", 0.8718, 0.6901, 0.9616], ["O", 0.7315, 0.9364, 0.8502], ["O", 0.4507, 0.2123, 0.7878], ["O", 0.5351, 0.9118, 0.8036], ["Ta", 0.5182, 0.8451, 0.6683], ["O", 0.5462, 0.5191, 0.9611], ["O", 0.4527, 0.8622, 0.8562], ["O", 0.9484, 0.4212, 0.7963], ["O", 0.9835, 0.4523, 0.9593], ["O", 0.3605, 0.17, 0.6397], ["Ta", 0.4918, 0.0856, 0.8028], ["O", 0.8033, 0.789, 0.9184], ["O", 0.6453, 0.8008, 0.9639], ["O", 0.2411, 0.3823, 0.7118], ["O", 0.0409, 0.7796, 0.9051], ["O", 0.8203, 0.5266, 0.7199], ["O", 0.1942, 0.7115, 0.7954], ["O", 0.5105, 0.1354, 0.8466], ["O", 0.9952, 0.1793, 0.69], ["Ta", 0.5223, 0.359, 0.9344], ["O", 0.4712, 0.4619, 0.6393], ["O", 0.7616, 0.0431, 0.7636], ["O", 0.4477, 0.9751, 0.7632], ["O", 0.9143, 0.1625, 0.8199], ["O", 0.8327, 0.6489, 0.6447], ["Ta", 0.0496, 0.575, 0.8199], ["O", 0.6807, 0.3431, 0.9601], ["Ta", 0.1177, 0.2292, 0.7353], ["Ta", 0.6116, 0.9952, 0.7399], ["Ta", 0.9703, 0.3069, 0.6649], ["O", 0.6463, 0.4735, 0.6844], ["O", 0.8631, 0.8177, 0.6934], ["Ta", 0.3678, 0.7627, 0.778], ["O", 0.5061, 0.2008, 0.6855], ["O", 0.3401, 0.8482, 0.6861], ["O", 0.5335, 0.7883, 0.9131], ["O", 0.0866, 0.0633, 0.9181], ["O", 0.3173, 0.954, 0.8189], ["O", 0.5613, 0.5202, 0.9106], ["O", 0.3026, 0.3315, 0.8573], ["Sn", 0.3427, 0.0129, 0.666], ["Ta", 0.7348, 0.5907, 0.8152], ["O", 0.6801, 0.1935, 0.7345], ["Ta", 0.9912, 0.8455, 0.9391], ["Ta", 0.4619, 0.3763, 0.7673], ["O", 0.6271, 0.9688, 0.6991], ["O", 0.2919, 0.5869, 0.9601]]}, "definitions": "The barrier for holes is the channel's valence edge less the insulator's, and that for electrons is the insulator's conduction edge less the channel's. By our own rule, the glass's valence edge passes over one filled level for every 20 anions, which in oxides usually puts it 0.2 to 0.7 eV under the highest, and with nitrogen can put it further. Its conduction edge passes over up to as many empty levels that are spread over fewer than ten atoms.", "run_times": ["r²SCAN and HSE06 on the channel's crystal (4 atoms): 11 s on 16 vCPUs (Intel Xeon).", "melt, quench and vibrations of the glass with PET-MAD, 6 runs (100 atoms): 911 to 2,819 s each on 4 vCPUs (AMD EPYC, Intel Xeon).", "r²SCAN relaxation of the glass in the DFT code, 6 runs (100 atoms): 251 to 577 s each on 16 vCPUs (Intel Xeon).", "levels of the glass in the DFT code, once with HSE06 and twice with dielectric-dependent PBE0, 6 runs (100 atoms): 369 to 763 s each on 16 vCPUs (Intel Xeon).", "melt and quench of the insulator on the channel with PET-MAD, 10 runs (284 atoms): 1,287 to 4,388 s each on 16 vCPUs (AMD EPYC).", "r²SCAN relaxation of the stack in the DFT code, 10 runs (374 atoms): 562 to 1,865 s each on 16 vCPUs (Intel Xeon)."]}